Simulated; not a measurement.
{"formula": "CrRhSbO6", "space_group": "P4_2nm", "property": "refractive index and optical absorption", "method": {"name": "r²SCAN+U by independent particles, moved to HSE06's gap, without excitons, local fields, phonons or spin–orbit coupling", "program": "dft", "known_error": "We have no test on magnets, and in our tests on 54 other crystals with direct gaps over 1.2 eV, it missed the refractive index measured below the gap by 3% on average."}, "notes": ["Spin–orbit coupling, which is left out, may change the gap and this spectrum.", "The onsets share the error of HSE06's gap. In our tests on 44 magnetic insulators of 3d metals, HSE06 missed the measured gap, mostly an edge of absorption, by 0.7 eV on average, and was usually too wide.", "Coordinates of k are in the reciprocal axes of the conventional cell.", "The remaining notes are on the crystal's structure and ground state.", "The magnetic orders were compared without spin–orbit coupling, which is strong on Rh, and can change which is lowest.", "r²SCAN+U can choose the wrong magnetic order, or give one to a crystal that really has none."], "caution": "Some of these results are doubtful; see the notes after them.", "structure": {"cell": {"a": 4.557, "c": 9.227}, "sites": [["Cr", "2a", 0, 0, 0], ["Rh", "2a", 0, 0, 0.3339], ["Sb", "2a", 0, 0, 0.6668], ["O", "4c", 0.1927, 0.1927, 0.1641], ["O", "4c", 0.1962, 0.1962, 0.5011], ["O", "4c", 0.1945, 0.1945, 0.8354]], "relaxed_in": "r²SCAN+U (U = 1 eV on Cr)", "starting_structure": "a calculated one from the Alexandria database"}, "values": {"refractive_index_at_long_wavelengths": 3.14, "electronic_permittivity": 9.83, "refractive_index_at_589_nm": 2.04, "refractive_index_at_589_nm_by_polarisation": {"across c": 2.04, "along c": 2.06}, "birefringence_at_long_wavelengths": 0.102, "birefringence_at_589_nm": 0.028, "abbe_number": null, "onset_of_direct_absorption_at_1_per_μm_eV": 1.38, "onset_above_band_gap_eV": 0.05, "onset_of_direct_absorption_at_10_per_μm_eV": 1.39, "direct_absorption_at_589_nm_per_μm": 14, "efficiency_of_an_ideal_solar_cell_0.5_μm_thick_by_direct_absorption_percent": 31.9}, "ground_state": {"method": "r²SCAN+U", "program": "dft", "energy_above_hull_meV_per_atom": 24, "magnetic_order": "ferrimagnetic"}, "notes_on_the_results": {"notes": ["Every transition is moved up by 1.15 eV, which makes the least direct gap 1.38 eV, as in HSE06. The band gap in HSE06 is 1.32 eV, and without phonons nothing is absorbed between the two.", "The transition across r²SCAN+U's least direct gap, at a point near k = (0.47, 0.19, 0.5), is weak: its Kane energy 2|p|²/m is 0.11 eV, as a mean over polarisations (0.12 across c and 0.09 along c). No transition at that point up to 3.0 eV higher has a mean Kane energy of 1 eV. But absorption is strong just above that gap, so the transition across the least direct gap doesn't describe the edge.", "Up to 8 eV, the mean ε₂, smoothed by 0.1 eV, has peaks of 23 at 1.5 eV, 5.0 at 2.3 eV and 9.6 at 7.2 eV.", "Light of 589 nm lies above the direct gap, so the index there is the real part of a complex one, which we haven't tested and which can change fast with the wavelength. The mean index rises by 0.2899 from 656 to 486 nm, for an Abbe number of 3.7, which doesn't count, since the crystal absorbs at or near those wavelengths.", "Sunlight (AM1.5G) offers 35.4 mA/cm² above the band gap of 1.32 eV, of which a film 500 nm thick on a mirror, with no reflection at its front, absorbs 33.7 by direct transitions. With only the radiative loss of a perfect absorber with that gap, a film's efficiency would be 31.9%. That is as uncertain as the absorption near the edge.", "The shift exceeds the gap that it corrects, so the strength of the absorption near the edge is uncertain. Where that absorption is strong, the index is uncertain too, even at long wavelengths. In a magnet one shift for all transitions is crude, and those within an ion's own shell, which colour many such crystals, are missing. If p, d or f levels of Sb form a band edge, spin–orbit coupling mixes them, which can brighten a weak or forbidden transition, though not one that parity forbids.", "HSE06 can hold up moments and open a false gap in a compound of a 4d or 5d metal that is really a metal, as many ruthenates and molybdates are.", "The remaining notes are on the crystal's structure and ground state.", "The crystal has moments on Rh, which has no U, and in our tests on such compounds so narrow a gap in r²SCAN+U was typically a seventh of HSE06's."]}, "run_times": {"this_property": ["HSE06 single point with band energies (18 atoms, 75 k-points, bands at 9 k-points, spin-polarised): 87 s on 16 vCPUs (AMD EPYC).", "r²SCAN+U single point with independent-particle optics (18 atoms, 196 k-points, 98-point k-mesh for the optics, 150 bands, k·p interpolation between the k-points, spin-polarised): 2.9 min on 4 vCPUs (AMD EPYC).", "r²SCAN+U single point with independent-particle optics (18 atoms, 196 k-points, 1 k-point for the optics, 41 empty bands, spin-polarised): 2.1 min on 4 vCPUs (AMD EPYC).", "Together these used 43 vCPU-minutes."]}}